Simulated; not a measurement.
{"formula": "Cs2Tl12O7", "space_group": "P-3", "property": "relaxed structure and formation energy", "method": {"name": "r²SCAN+rVV10", "program": "our DFT code"}, "notes": ["A learned potential took the relaxation's first steps, and DFT finished it. No distortion of lower symmetry was looked for, except any that an order of spins or orbitals brings, so the crystal may be unstable against one.", "The values with spin–orbit coupling rest on a further run, with no atom moved. All the others leave it out. In our tests on six compounds, our DFT code and VASP differed by 0.01 eV per atom on average in the coupling's effect on the formation energy.", "The hull is built from a list of measured and predicted phases of these elements, in the same method. Most of those were relaxed by a learned potential and then loosely by DFT, which in a few left the potential's cell as it was.", "Without spin–orbit coupling, which lowers free atoms of Tl, Pb, Bi and Po, the cohesive energy is too high.", "A label such as Tl1 counts that element's sites, in the structure's order.", "The formation energy is relative to bcc Cs, hcp Tl and O₂ molecules.", "Our list of phases has no other structure of this formula, so none was compared.", "The gap in r²SCAN+rVV10 is typically 20 to 30% too narrow, by our tests."], "values": {"formation_energy_eV_per_atom": -0.809, "energy_above_hull_meV_per_atom": 0, "cohesive_energy_eV_per_atom": 3.18, "band_gap_eV": 1.49, "gap_is_direct": false, "least_direct_gap_eV": 1.69, "density_g_per_cm3": 9.08, "volume_Å3_per_atom": 24.64, "magnetic_order": "none", "formation_energy_with_spin_orbit_eV_per_atom": -0.747, "band_gap_with_spin_orbit_eV": 1.43, "least_direct_gap_with_spin_orbit_eV": 1.59, "dimensions_of_bonding": 3, "is_polar": false, "nearest_neighbours_Å": {"Tl–O": 2.45, "Cs–O": 3.0}, "neighbours": {"Cs": "3 O at 3.00 Å [CsO₃, with angles of 78°]", "Tl1": "3 O (1 at 2.48, 1 at 2.52 and 1 at 2.56 Å) [TlO₃ trigonal pyramid]", "Tl2": "3 O (1 at 2.45, 1 at 2.47 and 1 at 2.53 Å) [TlO₃ trigonal pyramid]", "O1": "6 Tl at 2.52 Å [OTl₆ octahedron, angles 87 to 93°]", "O2": "5 Tl at 2.45 to 2.56 Å and 1 Cs at 3.00 Å [OTl₅Cs octahedron, uneven bonds, angles 81 to 94°]"}, "shortest_distances_of_other_pairs_Å": {"Tl–Tl": 3.46, "Cs–Tl": 3.64}, "lowest_mixture_of_other_formulas": [{"formula": "Tl2O", "space_group": "R-3m", "share_of_atoms": 0.714, "formation_energy_eV_per_atom": -0.68, "structure_is_from": "the Materials Project"}, {"formula": "CsTlO", "space_group": "C2/m", "share_of_atoms": 0.286, "formation_energy_eV_per_atom": -1.132, "structure_is_from": "the Materials Project"}], "energy_above_that_mixture_meV_per_atom": 0}, "structure": {"cell": {"a": 9.392, "c": 6.773}, "sites": [["Cs", "2d", "1/3", "2/3", 0.305], ["Tl", "6g", 0.0464, 0.232, 0.226], ["Tl", "6g", 0.1037, 0.4758, 0.7966], ["O", "1a", 0, 0, 0], ["O", "6g", 0.1292, 0.7136, -0.0012]], "relaxed_in": "r²SCAN+rVV10", "before_relaxation": {"source": "a guess, made by putting other elements into another crystal's structure, and relaxing or resizing it with learned potentials", "space_group": "P-3", "cell": {"a": 9.478, "c": 7.124}, "sites": [["Cs", "2d", "1/3", "2/3", 0.3165], ["Tl", "6g", 0.0484, 0.2333, 0.2118], ["Tl", "6g", 0.1057, 0.4773, 0.8097], ["O", "1a", 0, 0, 0], ["O", "6g", 0.1278, 0.7129, 0.0013]]}}, "notes_on_the_results": {"notes": ["Through its 3 O, Tl1 shares edges with 3 Tl, and corners with 7 Tl (Tl–O–Tl 87 to 180°). Through its 3 O, Tl2 shares edges with 2 Tl, and corners with 8 Tl (Tl–O–Tl 88 to 177°). That count leaves out Cs.", "The strongest bonds, judged by their lengths, form a three-dimensional network only if contacts that aren't among the listed neighbours are counted too, of which the shortest is Cs–Tl at 3.88 Å.", "No moments survive from a start with parallel spins.", "The band gap is indirect, from a point near k = (0.3, 0.34, 0.36) to Γ. The least direct gap lies at a point near k = (0.43, 0.11, 0.08). Here k is in the reciprocal axes of the conventional cell."], "on_the_method": {"known_error": "On compounds with a large volume per atom in our tests, it missed measured formation enthalpies by 0.06 eV per atom and volumes by 1.7% on average. Its competing phases and elements may have used any of our builds. Put on one zero, their energies agreed within 0.13 meV per atom in nine of ten, but about one magnetic run in fifty ended in another state."}}, "run_times": {"relaxation_and_ground_state": ["The learned potential PET-MAD, first guess at the structure, which DFT may not use (21 atoms): 22 s on 4 vCPUs (Intel Xeon).", "Our DFT code, r²SCAN+rVV10 single point, 2 runs (21 atoms): 15 s (96 k-points) and 16 s (24 k-points, spin-polarised) on 16 vCPUs (Intel Xeon).", "Our DFT code, r²SCAN+rVV10 single point (21 atoms, 12 k-points): 12 s on 4 vCPUs (Intel Xeon).", "Our DFT code, r²SCAN+rVV10 relaxation (21 atoms, 24 k-points, 6 steps): 15 s on 16 vCPUs (Intel Xeon).", "Our DFT code, r²SCAN+rVV10 single point with band energies, 4 runs (21 atoms, 24 k-points): from 12 s (bands at 21 k-points) to 35 s (bands at 84 k-points) on 16 vCPUs, summing to 84 s.", "Our DFT code, r²SCAN+rVV10+SOC single point with band energies (21 atoms, 12 k-points, bands at 10 k-points): 22 s on 16 vCPUs (Intel Xeon).", "Together these used 43 vCPU-minutes."]}}